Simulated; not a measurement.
{"formula": "La2Zr2O7", "space_group": "Fd-3m", "property": "relaxed structure and ground state", "method": {"name": "r²SCANh", "program": "dft", "in_general": "The crystal is relaxed with density functional theory in a plane-wave PAW code, using r²SCANh, a hybrid of r²SCAN with a tenth of exact exchange, with spin. DFT starts from a learned potential's guess (PET-MAD or PET-OMat) where that lies near the starting structure, and from the starting structure too where the guess goes far. A few collinear magnetic orders are tried wherever a moment survives, and the relaxation keeps the starting symmetry unless such an order lowers it. All this is at 0 K, for perfectly ordered crystals, without zero-point energy, spin–orbit coupling, a Hubbard U or long-range dispersion forces. Here r²SCAN relaxes each crystal first and searches its magnetic orders. r²SCANh then relaxes it again on a coarser k-mesh, and its energy is corrected to the usual mesh by the change that r²SCAN shows between the two. That leaves an error of about 2 meV per atom in an insulator, and up to 20 in a metal. Where both functionals give a crystal no moments and a gap of over 0.15 eV, and r²SCAN shows that the coarser mesh displaces its structure, that is corrected in the same way."}, "values": {"volume_Å3_per_atom": 14.3, "density_g_per_cm3": 6.04, "formation_energy_eV_per_atom": -3.837, "band_gap_eV": 5.45, "least_direct_gap_eV": 5.45, "magnetic_order": "none"}, "structure": {"origin_choice": 2, "cell": {"a": 10.796}, "sites": [["La", "16c", 0, 0, 0], ["Zr", "16d", 0.5, 0.5, 0.5], ["O", "8a", 0.125, 0.125, 0.125], ["O", "48f", 0.4185, 0.125, 0.125]], "relaxed_in": "r²SCANh", "starting_structure": "a measured one from the Crystallography Open Database", "before_relaxation": {"space_group": "Fd-3m", "origin_choice": 2, "cell": {"a": 10.786}, "sites": [["La", "16c", 0, 0, 0], ["Zr", "16d", 0.5, 0.5, 0.5], ["O", "8a", 0.125, 0.125, 0.125], ["O", "48f", 0.42, 0.125, 0.125]]}}, "measured": ["Measured at an unlisted temperature: a = 10.786 Å (Deiseroth and Müller-Buschbaum, Zeitschrift für anorganische und allgemeine Chemie, 1970; COD 2002248). The relaxed volume is 0.3% larger. In the measured cell, the relaxed fractional coordinates put every atom within 0.02 Å of its measured place."], "notes_on_the_results": {"notes": ["Relaxed La₂Zr₂O₇: space group Fd-3m, 22 atoms in the primitive cell, 14.30 Å³ per atom, 6.04 g/cm³", "Neighbours: La has 8 O (2 at 2.34 and 6 at 2.64 Å, the nearest two 180° apart). Zr has 6 O at 2.10 Å [ZrO₆ octahedron, angles 83 to 97°]. O1 has 4 La at 2.34 Å. O2 has 2 Zr at 2.10 Å (131° apart) and 2 La at 2.64 Å. The shortest La–La distance is 3.82 Å, La–Zr 3.82 Å and Zr–Zr 3.82 Å.", "Formation energy: −3.837 eV per atom, from double hcp La (space group P6_3/mmc), ω-Zr (space group P6/mmm; r²SCANh puts this form 13 meV per atom lower than hcp Zr) and O₂ molecules.", "Magnetism: no moments.", "r²SCAN had relaxed the crystal to 14.37 Å³ per atom.", "Band gap (r²SCANh): 5.45 eV, direct, at Γ. On this structure r²SCAN's gap is 4.59 eV, and direct."]}, "run_times": {"this_calculation": ["r²SCAN single point, 4 runs (22 atoms): from 5 s (2×2×2 k-mesh) to 15 s (5×5×5 k-mesh) on 4 vCPUs, summing to 39 s.", "r²SCAN relaxation (22 atoms, 3×3×3 k-mesh, 5 steps): 6 s on 4 vCPUs (AMD EPYC 9R45).", "r²SCANh relaxation (22 atoms, 2×2×2 k-mesh, 4 steps): 18 s on 16 vCPUs (AMD EPYC).", "r²SCAN single point with band energies, 2 runs (22 atoms, 3×3×3 k-mesh): 5 s (bands at 5 k-points) and 14 s (bands at 20 k-points) on 4 vCPUs (AMD EPYC).", "r²SCANh single point (22 atoms, 16 k-points): 11 s on 16 vCPUs (AMD EPYC).", "Together these used 12 vCPU-minutes."]}}